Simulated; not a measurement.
{"series": "Guests making the same hops into vacancies of amorphous ZrB₂: hop 2, between sites of Zr", "what_changes": "the guest", "about": "These values are gathered from the members' own records, and the series may have further members that aren't given here. A pair of members is compared in the methods that have both. The methods disagree on it if two put it in opposite orders, each by more than any stated margin, and it's otherwise too close to tell if one is within that margin. Signs are counted likewise. A percentage is null where the mean size is within the margin. Agreement between methods doesn't show that they're right.", "quantities": [{"quantity": "the energy of putting the guest on that site, against both elements, in eV", "methods_and_checks": ["Plane-wave PAW DFT, on paths that a learned potential proposed, in cells of 100 to 120 atoms that learned potentials quenched. The other methods are single points on them, and PBEsol's and RPBE's are scaled to their own volumes. This sort of host hasn't been checked. In metallic glasses, changes between guests in the main method's mean activation over the host's own atom missed those in measured activation energies of diffusion by 105% of their size. Sites differ, and one guest's barriers in one host scatter by a median 60% of their mean."], "members": [{"member": "Li", "r²SCAN": 2.0, "PBEsol": 2.32, "RPBE": 1.98}, {"member": "Be", "r²SCAN": 3.41, "PBEsol": 3.67, "RPBE": 3.25}, {"member": "B", "note": "With no vacancy beside it, the guest slid 1.3 Å off the site.", "r²SCAN": 4.0, "PBEsol": 4.58, "RPBE": 3.88}, {"member": "Na", "r²SCAN": 2.75, "PBEsol": 3.19, "RPBE": 2.92}, {"member": "Mg", "r²SCAN": 2.08, "PBEsol": 2.24, "RPBE": 2.04}, {"member": "Si", "r²SCAN": 3.47, "PBEsol": 3.58, "RPBE": 3.3}, {"member": "P", "PBEsol": 3.74, "RPBE": 3.56}, {"member": "K", "r²SCAN": 4.31, "PBEsol": 4.6, "RPBE": 4.64}, {"member": "Ti", "r²SCAN": 0.51, "PBEsol": 0.54, "RPBE": 0.46}, {"member": "V", "r²SCAN": 1.61, "PBEsol": 1.65, "RPBE": 1.45}, {"member": "Cr"}, {"member": "Mn"}, {"member": "Fe"}, {"member": "Co"}, {"member": "Ni"}, {"member": "Cu", "note": "With no vacancy beside it, the guest slid 1.2 Å off the site.", "r²SCAN": 3.17, "PBEsol": 3.42, "RPBE": 3.01}, {"member": "Zn", "r²SCAN": 3.03, "PBEsol": 3.27, "RPBE": 2.92}, {"member": "Ga", "note": "With no vacancy beside it, the guest slid 1.2 Å off the site.", "r²SCAN": 2.91, "PBEsol": 3.08, "RPBE": 2.82}, {"member": "Ge", "note": "With no vacancy beside it, the guest slid 1.3 Å off the site.", "r²SCAN": 3.29, "PBEsol": 3.33, "RPBE": 3.15}, {"member": "Y", "r²SCAN": 0.44, "PBEsol": 0.46, "RPBE": 0.49}, {"member": "Nb", "r²SCAN": 0.81, "PBEsol": 0.8, "RPBE": 0.72}, {"member": "Mo", "r²SCAN": 1.88, "PBEsol": 1.81, "RPBE": 1.68}, {"member": "Ru", "r²SCAN": 2.38, "PBEsol": 2.45, "RPBE": 2.17}, {"member": "Rh", "r²SCAN": 2.21, "PBEsol": 2.5, "RPBE": 2.07}, {"member": "Pd", "r²SCAN": 2.53, "PBEsol": 2.71, "RPBE": 2.39}, {"member": "Ag", "r²SCAN": 3.48, "PBEsol": 3.59, "RPBE": 3.35}, {"member": "In", "r²SCAN": 3.31, "PBEsol": 3.44, "RPBE": 3.34}, {"member": "Sn", "r²SCAN": 3.6, "PBEsol": 3.63, "RPBE": 3.49}, {"member": "Sb", "r²SCAN": 4.11, "PBEsol": 4.04, "RPBE": 3.94}, {"member": "La", "r²SCAN": 1.6, "PBEsol": 1.61, "RPBE": 1.56}, {"member": "Hf", "r²SCAN": 0.22, "PBEsol": 0.2, "RPBE": 0.21}, {"member": "Ta", "r²SCAN": 1.04, "PBEsol": 0.99, "RPBE": 0.92}, {"member": "Re", "r²SCAN": 2.63, "PBEsol": 2.6, "RPBE": 2.42}, {"member": "Ir", "r²SCAN": 2.53, "PBEsol": 2.61, "RPBE": 2.34}, {"member": "Pt", "r²SCAN": 2.43, "PBEsol": 2.68, "RPBE": 2.32}, {"member": "Au", "r²SCAN": 3.28, "PBEsol": 3.4, "RPBE": 3.15}, {"member": "Bi", "r²SCAN": 4.7, "PBEsol": 4.55, "RPBE": 4.5}]}, {"quantity": "the guest's binding to the vacancy, positive where they attract, in eV", "methods_and_checks": ["Plane-wave PAW DFT, on paths that a learned potential proposed, in cells of 100 to 120 atoms that learned potentials quenched. The other methods are single points on them, and PBEsol's and RPBE's are scaled to their own volumes. This sort of host hasn't been checked. In metallic glasses, changes between guests in the main method's mean activation over the host's own atom missed those in measured activation energies of diffusion by 105% of their size. Sites differ, and one guest's barriers in one host scatter by a median 60% of their mean."], "members": [{"member": "Li", "r²SCAN": -0.05, "PBEsol": 0.04, "RPBE": 0.01}, {"member": "Be", "r²SCAN": 0.05, "PBEsol": 0.2, "RPBE": 0.1}, {"member": "B", "note": "Its record lists a doubt.", "r²SCAN": -0.46, "PBEsol": -0.04, "RPBE": -0.35}, {"member": "Na", "r²SCAN": 0.08, "PBEsol": 0.15, "RPBE": 0.14}, {"member": "Mg", "r²SCAN": 0.05, "PBEsol": 0.11, "RPBE": 0.09}, {"member": "Si", "note": "The guest's places with and without the vacancy are 1.6 Å apart, so the difference between two sites might count as binding."}, {"member": "P", "note": "The guest's places with and without the vacancy are 1.4 Å apart, so the difference between two sites might count as binding."}, {"member": "K", "r²SCAN": 0.44, "PBEsol": 0.41, "RPBE": 0.48}, {"member": "Ti", "r²SCAN": -0.09, "PBEsol": -0.15, "RPBE": -0.1}, {"member": "V", "r²SCAN": -0.11, "PBEsol": -0.16, "RPBE": -0.12}, {"member": "Cr"}, {"member": "Mn"}, {"member": "Fe"}, {"member": "Co"}, {"member": "Ni"}, {"member": "Cu", "note": "Its record lists a doubt.", "r²SCAN": 0.26, "PBEsol": 0.33, "RPBE": 0.27}, {"member": "Zn", "note": "Its record lists a doubt.", "r²SCAN": 0.26, "PBEsol": 0.35, "RPBE": 0.27}, {"member": "Ga", "note": "Its record lists a doubt.", "r²SCAN": 0.19, "PBEsol": 0.32, "RPBE": 0.22}, {"member": "Ge", "note": "Its record lists a doubt.", "r²SCAN": 0.04, "PBEsol": 0.17, "RPBE": 0.07}, {"member": "Y", "r²SCAN": 0.12, "PBEsol": 0.1, "RPBE": 0.12}, {"member": "Nb", "r²SCAN": -0.1, "PBEsol": -0.14, "RPBE": -0.11}, {"member": "Mo", "r²SCAN": 0.09, "PBEsol": 0.15, "RPBE": 0.08}, {"member": "Ru", "r²SCAN": 0.11, "PBEsol": 0.09, "RPBE": 0.08}, {"member": "Rh", "note": "The guest's places with and without the vacancy are 1.2 Å apart, so the difference between two sites might count as binding."}, {"member": "Pd", "note": "Its record lists a doubt.", "r²SCAN": 0.42, "PBEsol": 0.44, "RPBE": 0.39}, {"member": "Ag", "note": "Its record lists a doubt.", "r²SCAN": 0.2, "PBEsol": 0.25, "RPBE": 0.22}, {"member": "In", "r²SCAN": 0.31, "PBEsol": 0.35, "RPBE": 0.32}, {"member": "Sn", "note": "Its record lists a doubt.", "r²SCAN": 0.28, "PBEsol": 0.29, "RPBE": 0.26}, {"member": "Sb", "note": "Its record lists a doubt.", "r²SCAN": 0.29, "PBEsol": 0.3, "RPBE": 0.26}, {"member": "La", "r²SCAN": 0.46, "PBEsol": 0.36, "RPBE": 0.42}, {"member": "Hf", "r²SCAN": -0.01, "PBEsol": -0.01, "RPBE": -0.02}, {"member": "Ta", "note": "Its record lists a doubt.", "r²SCAN": -0.12, "PBEsol": -0.15, "RPBE": -0.13}, {"member": "Re", "r²SCAN": 0.22, "PBEsol": 0.28, "RPBE": 0.2}, {"member": "Ir", "note": "The guest's places with and without the vacancy are 1.2 Å apart, so the difference between two sites might count as binding."}, {"member": "Pt", "note": "Its record lists a doubt.", "r²SCAN": 0.78, "PBEsol": 0.72, "RPBE": 0.71}, {"member": "Au", "note": "Its record lists a doubt.", "r²SCAN": 0.53, "PBEsol": 0.57, "RPBE": 0.51}, {"member": "Bi", "r²SCAN": 0.26, "PBEsol": 0.25, "RPBE": 0.24}]}, {"quantity": "the hop's barrier, in eV", "methods_and_checks": ["Plane-wave PAW DFT, on paths that a learned potential proposed, in cells of 100 to 120 atoms that learned potentials quenched. The other methods are single points on them, and PBEsol's and RPBE's are scaled to their own volumes. This sort of host hasn't been checked. In metallic glasses, changes between guests in the main method's mean activation over the host's own atom missed those in measured activation energies of diffusion by 105% of their size. Sites differ, and one guest's barriers in one host scatter by a median 60% of their mean."], "members": [{"member": "Li", "r²SCAN": 0.25, "PBEsol": 0.38, "RPBE": 0.28}, {"member": "Be", "r²SCAN": 0.5, "PBEsol": 0.58, "RPBE": 0.56}, {"member": "B", "note": "Its record lists a doubt.", "r²SCAN": 0.92, "PBEsol": 0.82, "RPBE": 0.82}, {"member": "Na", "r²SCAN": 0.46, "PBEsol": 0.58, "RPBE": 0.45}, {"member": "Mg", "r²SCAN": 0.47, "PBEsol": 0.68, "RPBE": 0.54}, {"member": "Si", "note": "Its record lists a doubt.", "r²SCAN": 1.04, "PBEsol": 0.92, "RPBE": 0.92}, {"member": "P", "note": "Its record lists a doubt.", "r²SCAN": 0.68, "PBEsol": 0.67, "RPBE": 0.62}, {"member": "K", "r²SCAN": 0.58, "PBEsol": 0.62, "RPBE": 0.55}, {"member": "Ti", "r²SCAN": 1.36, "PBEsol": 1.53, "RPBE": 1.39}, {"member": "V", "r²SCAN": 0.98, "PBEsol": 1.44, "RPBE": 1.22}, {"member": "Cr"}, {"member": "Mn"}, {"member": "Fe"}, {"member": "Co"}, {"member": "Ni"}, {"member": "Cu", "note": "Its record lists a doubt.", "r²SCAN": 0.69, "PBEsol": 0.75, "RPBE": 0.67}, {"member": "Zn", "note": "From both sites the guest relaxed to within 1 Å of one place, so it makes no hop between them."}, {"member": "Ga", "note": "From both sites the guest relaxed to within 1 Å of one place, so it makes no hop between them."}, {"member": "Ge", "note": "Its record lists a doubt.", "r²SCAN": 0.82, "PBEsol": 0.76, "RPBE": 0.71}, {"member": "Y", "r²SCAN": 1.13, "PBEsol": 1.35, "RPBE": 1.15}, {"member": "Zr", "r²SCAN": 1.7, "PBEsol": 1.94, "RPBE": 1.72}, {"member": "Nb", "r²SCAN": 1.87, "PBEsol": 2.04, "RPBE": 1.87}, {"member": "Mo", "r²SCAN": 1.92, "PBEsol": 2.21, "RPBE": 1.97}, {"member": "Ru", "r²SCAN": 1.12, "PBEsol": 1.33, "RPBE": 1.19}, {"member": "Rh", "note": "Its record lists a doubt.", "r²SCAN": 0.95, "PBEsol": 1.05, "RPBE": 0.95}, {"member": "Pd", "note": "Its record lists a doubt.", "r²SCAN": 0.62, "PBEsol": 0.58, "RPBE": 0.56}, {"member": "Ag", "note": "Its record lists a doubt.", "r²SCAN": 0.52, "PBEsol": 0.54, "RPBE": 0.51}, {"member": "In", "note": "From both sites the guest relaxed to within 1 Å of one place, so it makes no hop between them."}, {"member": "Sn", "note": "Its record lists a doubt.", "r²SCAN": 0.87, "PBEsol": 0.88, "RPBE": 0.8}, {"member": "Sb", "note": "Its record lists a doubt.", "r²SCAN": 0.78, "PBEsol": 0.77, "RPBE": 0.72}, {"member": "La", "r²SCAN": 0.77, "PBEsol": 0.88, "RPBE": 0.82}, {"member": "Hf", "r²SCAN": 1.76, "PBEsol": 1.99, "RPBE": 1.76}, {"member": "Ta", "note": "Its record lists a doubt.", "r²SCAN": 1.96, "PBEsol": 2.12, "RPBE": 1.96}, {"member": "Re", "r²SCAN": 1.77, "PBEsol": 1.96, "RPBE": 1.83}, {"member": "Ir", "note": "Its record lists a doubt.", "r²SCAN": 1.22, "PBEsol": 1.35, "RPBE": 1.22}, {"member": "Pt", "note": "Its record lists a doubt.", "r²SCAN": 1.12, "PBEsol": 1.03, "RPBE": 1.03}, {"member": "Au", "note": "From both sites the guest relaxed to within 1 Å of one place, so it makes no hop between them."}, {"member": "Bi", "r²SCAN": 0.67, "PBEsol": 0.74, "RPBE": 0.66}]}, {"quantity": "the energy of forming the vacancy beside the guest and making the hop, over that for the host's own atom, in eV", "methods_and_checks": ["Plane-wave PAW DFT, on paths that a learned potential proposed, in cells of 100 to 120 atoms that learned potentials quenched. The other methods are single points on them, and PBEsol's and RPBE's are scaled to their own volumes. This sort of host hasn't been checked. In metallic glasses, changes between guests in the main method's mean activation over the host's own atom missed those in measured activation energies of diffusion by 105% of their size. Sites differ, and one guest's barriers in one host scatter by a median 60% of their mean."], "members": [{"member": "Li", "r²SCAN": -1.4, "PBEsol": -1.61, "RPBE": -1.44}, {"member": "Be", "r²SCAN": -1.25, "PBEsol": -1.57, "RPBE": -1.26}, {"member": "B", "note": "Its record lists a doubt.", "r²SCAN": -0.32, "PBEsol": -1.09, "RPBE": -0.55}, {"member": "Na", "r²SCAN": -1.32, "PBEsol": -1.51, "RPBE": -1.41}, {"member": "Mg", "r²SCAN": -1.28, "PBEsol": -1.38, "RPBE": -1.26}, {"member": "Si", "note": "The guest's places with and without the vacancy are 1.6 Å apart, so the difference between two sites might count as binding."}, {"member": "P", "note": "The guest's places with and without the vacancy are 1.4 Å apart, so the difference between two sites might count as binding."}, {"member": "K", "r²SCAN": -1.56, "PBEsol": -1.73, "RPBE": -1.65}, {"member": "Ti", "r²SCAN": -0.25, "PBEsol": -0.27, "RPBE": -0.22}, {"member": "V", "r²SCAN": -0.6, "PBEsol": -0.35, "RPBE": -0.37}, {"member": "Cr"}, {"member": "Mn"}, {"member": "Fe"}, {"member": "Co"}, {"member": "Ni"}, {"member": "Cu", "note": "Its record lists a doubt.", "r²SCAN": -1.27, "PBEsol": -1.53, "RPBE": -1.31}, {"member": "Zn", "note": "From both sites the guest relaxed to within 1 Å of one place, so it makes no hop between them."}, {"member": "Ga", "note": "From both sites the guest relaxed to within 1 Å of one place, so it makes no hop between them."}, {"member": "Ge", "note": "Its record lists a doubt.", "r²SCAN": -0.92, "PBEsol": -1.36, "RPBE": -1.08}, {"member": "Y", "r²SCAN": -0.69, "PBEsol": -0.7, "RPBE": -0.68}, {"member": "Nb", "r²SCAN": 0.27, "PBEsol": 0.23, "RPBE": 0.26}, {"member": "Mo", "r²SCAN": 0.13, "PBEsol": 0.11, "RPBE": 0.18}, {"member": "Ru", "r²SCAN": -0.69, "PBEsol": -0.71, "RPBE": -0.6}, {"member": "Rh", "note": "The guest's places with and without the vacancy are 1.2 Å apart, so the difference between two sites might count as binding."}, {"member": "Pd", "note": "Its record lists a doubt.", "r²SCAN": -1.5, "PBEsol": -1.81, "RPBE": -1.55}, {"member": "Ag", "note": "Its record lists a doubt.", "r²SCAN": -1.38, "PBEsol": -1.66, "RPBE": -1.43}, {"member": "In", "note": "From both sites the guest relaxed to within 1 Å of one place, so it makes no hop between them."}, {"member": "Sn", "note": "Its record lists a doubt.", "r²SCAN": -1.11, "PBEsol": -1.35, "RPBE": -1.18}, {"member": "Sb", "note": "Its record lists a doubt.", "r²SCAN": -1.21, "PBEsol": -1.47, "RPBE": -1.26}, {"member": "La", "r²SCAN": -1.39, "PBEsol": -1.42, "RPBE": -1.31}, {"member": "Hf", "r²SCAN": 0.07, "PBEsol": 0.06, "RPBE": 0.06}, {"member": "Ta", "note": "Its record lists a doubt.", "r²SCAN": 0.38, "PBEsol": 0.32, "RPBE": 0.38}, {"member": "Re", "r²SCAN": -0.16, "PBEsol": -0.27, "RPBE": -0.09}, {"member": "Ir", "note": "The guest's places with and without the vacancy are 1.2 Å apart, so the difference between two sites might count as binding."}, {"member": "Pt", "note": "Its record lists a doubt.", "r²SCAN": -1.36, "PBEsol": -1.64, "RPBE": -1.4}, {"member": "Au", "note": "From both sites the guest relaxed to within 1 Å of one place, so it makes no hop between them."}, {"member": "Bi", "r²SCAN": -1.28, "PBEsol": -1.45, "RPBE": -1.29}]}]}